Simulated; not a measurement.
{"formula": "Ir5Zn2GaB2", "space_group": "P4/mbm", "property": "Bader charges", "method": {"name": "r²SCAN, with Bader's analysis of the density", "program": "our DFT code", "known_error": "In our tests on over 100 crystals, our DFT code's and VASP's mean charges of an element differed by 0.01 e in the median, and by about 0.3 e at most, in perchlorates, where our DFT code's match a calculation with all the electrons."}, "notes": ["Sites are numbered by element in the order of the structure's list, and are given only where an element's atoms differ by 0.05 e or more.", "A Bader charge is not an oxidation state: in a salt it's usually smaller, and in an alloy it also counts how the atoms share the space.", "Our own script averages the atoms' charges, and gives any maximum of the density on a bond between two like atoms of a non-metal or metalloid to those atoms.", "Electrons between the atoms, as in an electride, count as an atom's unless the density has a maximum there.", "The values leave out spin–orbit coupling."], "values": {"mean_charges_e": {"Ir": -0.57, "Zn": 0.82, "Ga": 0.72, "B": 0.24}, "charges_of_unlike_sites_e": {"Ir1": -0.49, "Ir2": -0.59}, "mean_basin_volumes_Å3": {"Ir": 16.9, "Zn": 10.2, "Ga": 9.8, "B": 5.9}}, "structure": {"cell": {"a": 9.364, "c": 2.888}, "sites": [["Ir", "2c", 0, 0.5, 0.5], ["Ir", "8j", 0.0772, 0.2115, 0.5], ["Zn", "4g", 0.1757, 0.6757, 0], ["Ga", "2a", 0, 0, 0], ["B", "4g", 0.3731, 0.8731, 0]], "relaxed_in": "r²SCAN", "starting_structure": "a calculated one from the Alexandria database"}, "ground_state": {"method": "r²SCAN", "program": "our DFT code", "energy_above_hull_meV_per_atom": 22, "magnetic_order": "none"}, "run_times": {"this_property": ["Our DFT code, r²SCAN single point with Bader charges (20 atoms, 352 k-points): 33 s on 16 vCPUs (Intel Xeon)."]}}